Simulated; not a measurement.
{"formula": "Sr2NI", "space_group": "R-3m", "property": "phonon spectrum", "method": {"name": "harmonic phonons by finite displacements in r²SCAN+rVV10", "program": "The DFT code for the forces and phonopy 4.13 for the interpolation, with our own scripts for the force constants and sums", "known_error": "In our tests of r²SCAN on insulators without moments, the highest optical frequency at Γ, without any longitudinal shift, was typically 1.3% from the measured one (91 crystals) and the entropy at 298 K 1.2% (62), with nine in ten within about 6 and 4%, but one soft polar mode was 30% too low."}, "notes": ["The force constants are from frozen waves at 8 distinct wavevectors, on a superlattice that is at least 15 Å across.", "The LO–TO splitting is from Born charges and ε∞ found by perturbation theory with r²SCAN.", "The optical frequencies at Γ are without the shift of the longitudinal modes.", "The sums over the modes are given whether or not the crystal survives to each temperature, and leave out anharmonicity and thermal expansion.", "An instability between the calculated wavevectors could be missed, as could a weak one to a uniform strain.", "The Debye temperature is that of a Debye spectrum with the same mean frequency, and can lie far from the usual one, which rests on the sound waves.", "The dispersion's lines are in the reciprocal axes of the conventional cell, and run from Γ up to the wave that doubles the primitive cell. A point with * is interpolated, which is least sure for the lowest branches, and can make a real mode imaginary. At ζ = 0 the longitudinal modes have their shift for that direction.", "Wavevectors q are in the reciprocal axes of the conventional cell.", "The values leave out spin–orbit coupling.", "The remaining notes are on the crystal's structure and ground state.", "The gap in r²SCAN+rVV10 is typically 20 to 30% too narrow, by our tests."], "values": {"has_imaginary_modes": false, "highest_frequency_cm-1": 422, "optical_frequencies_at_gamma_cm-1": [70, 70, 106, 106, 112, 194, 235, 235, 359], "highest_longitudinal_frequency_at_gamma_cm-1": 422, "frequencies_at_zone_boundary_cm-1": {"q = (0, 0, 3/2)": [45, 45, 51, 51, 86, 86, 108, 108, 199, 236, 236, 422], "q = (1/2, 0, 1/2)": [67, 82, 93, 99, 118, 120, 127, 158, 180, 237, 260, 396], "q = (0, 1/2, 1)": [71, 74, 93, 99, 116, 120, 121, 160, 187, 237, 256, 390]}, "dispersion_cm-1": {"(ζ, 0, 0)": {"ζ = 0": [0, 0, 0, 70, 76, 106, 106, 112, 194, 235, 359, 380], "ζ = 3/8*": [65, 78, 92, 93, 107, 117, 125, 157, 173, 237, 280, 395], "ζ = 3/4": [53, 55, 80, 81, 102, 110, 113, 142, 171, 237, 334, 371], "ζ = 9/8*": [46, 48, 61, 69, 75, 98, 109, 122, 182, 236, 310, 393], "ζ = 3/2": [71, 74, 93, 99, 116, 120, 121, 160, 187, 237, 256, 390]}, "(ζ, ζ, 0)": {"ζ = 0": [0, 0, 0, 70, 76, 106, 106, 112, 194, 235, 359, 380], "ζ = 1/6*": [57, 69, 87, 88, 98, 111, 126, 142, 170, 244, 314, 387], "ζ = 1/4": [77, 81, 96, 100, 111, 116, 146, 154, 167, 255, 295, 372], "ζ = 1/3*": [78, 89, 91, 111, 115, 117, 158, 159, 162, 245, 336, 337], "ζ = 1/2": [71, 74, 93, 99, 116, 120, 121, 160, 187, 237, 256, 390]}, "(0, 0, ζ)": {"ζ = 0": [0, 0, 0, 70, 70, 106, 106, 131, 194, 235, 235, 422], "ζ = 3/8*": [13, 13, 23, 68, 68, 106, 106, 127, 195, 235, 235, 422], "ζ = 3/4*": [25, 25, 46, 64, 64, 107, 107, 117, 197, 236, 236, 422], "ζ = 9/8*": [37, 37, 57, 57, 67, 103, 107, 107, 198, 236, 236, 422], "ζ = 3/2": [45, 45, 51, 51, 86, 86, 108, 108, 199, 236, 236, 422]}}, "density_of_states": {"bin_width_cm-1": 25, "percent_of_modes": [0, 2, 11, 20, 20, 7, 11, 3, 0, 6, 4, 3, 2, 2, 2, 6, 0]}, "mean_frequency_cm-1": 158, "mean_frequency_by_element_cm-1": {"Sr": 125, "N": 300, "I": 83}, "debye_temperature_of_the_mean_frequency_K": 304, "widest_gap_cm-1": 36, "branch_groups": [{"branches": 9, "range_cm-1": [0, 199], "kinetic_energy_percent": {"Sr": 65, "I": 33}}, {"branches": 3, "range_cm-1": [235, 422], "kinetic_energy_percent": {"N": 96}}], "zero_point_energy_meV_per_atom": 29.5, "vibrational_free_energy_meV_per_atom": {"50 K": 29, "100 K": 24, "200 K": 2, "298 K": -31, "600 K": -175, "1000 K": -425}, "vibrational_entropy_J_per_K_mol_atoms": {"50 K": 4.8, "100 K": 14.0, "200 K": 27.6, "298 K": 36.6, "600 K": 53.5, "1000 K": 66.1}, "isochoric_heat_capacity_J_per_K_mol_atoms": {"50 K": 9.3, "100 K": 16.8, "200 K": 21.9, "298 K": 23.4, "600 K": 24.5, "1000 K": 24.8}, "isochoric_specific_heat_at_298_K_J_per_g_K": 0.296, "mean_on_site_force_constant_N_per_m": {"Sr": 91, "N": 78, "I": 56}, "rms_displacement_along_one_axis_at_298_K_Å": {"Sr": 0.093, "N": 0.101, "I": 0.103}, "rms_displacement_along_one_axis_at_0_K_Å": {"Sr": 0.042, "N": 0.067, "I": 0.041}, "rms_displacement_by_axis_at_298_K_Å": {"Sr": {"c": 0.091, "perpendicular to c": 0.094}, "N": {"c": 0.105, "perpendicular to c": 0.099}, "I": {"c": 0.102, "perpendicular to c": 0.104}}}, "structure": {"cell": {"a": 3.994, "c": 23.087}, "sites": [["Sr", "6c", 0, 0, 0.2765], ["N", "3a", 0, 0, 0], ["I", "3b", 0, 0, 0.5]], "relaxed_in": "r²SCAN+rVV10", "starting_structure": "a measured one from the Crystallography Open Database"}, "ground_state": {"method": "r²SCAN+rVV10", "program": "dft", "energy_above_hull_meV_per_atom": 0, "magnetic_order": "none"}, "notes_on_the_results": {"notes": ["The zone's boundary is listed only where a wave doubles the cell. The softest mode there has 94% of its kinetic energy on Sr, and moves the atoms mostly perpendicular to c. Sr moves furthest."]}, "run_times": {"this_property": ["r²SCAN+rVV10 single point, 7 runs (4 atoms, 256 k-points): 9 to 22 s each on 4 vCPUs (AMD EPYC), summing to 2.3 min.", "r²SCAN+rVV10 single point, 27 runs: from 8 s (8 atoms, 128 k-points) to 25 s (16 atoms, 64 k-points) on 16 vCPUs (AMD EPYC), summing to 7.1 min.", "r²SCAN DFPT permittivity and Born charges with their ground state (4 atoms, 196 k-points, further k-points of its own for the field's response): 24 s on 4 vCPUs (AMD EPYC).", "phonopy, phonon spectrum and thermal properties from given force constants (4 atoms): 2 s on 4 vCPUs (Intel Xeon).", "phonopy, phonon density of states from given force constants (4 atoms): 3 s on 4 vCPUs (Intel Xeon).", "phonopy, phonon dispersion from given force constants (4 atoms): 1 s on 4 vCPUs (Intel Xeon).", "Together these used 2.1 vCPU-hours."]}}